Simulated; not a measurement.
{"formula": "TaFeP", "space_group": "Pnma", "property": "Seebeck coefficient against doping and temperature", "of": {"carriers": "holes"}, "method": {"name": "Boltzmann equation at a constant relaxation time, on r²SCAN's bands with spin–orbit coupling", "program": "The DFT code and BoltzTraP2 26.3.1", "known_error": "In our tests on six undoped semimetals at 300 K, it had the wrong sign in four, and missed the measured coefficients by 9 to 177 μV/K. In later tests with the DFT code on ScAs and WSi₂, whose bands overlap by over 1 eV, it had the right signs, and missed their small coefficients by up to 7 μV/K. Our only test on a doped crystal whose bands overlap by over 0.1 eV in r²SCAN was Cu₃SbSe₄, which is really a semiconductor, and there it missed measured coefficients by up to 340 μV/K."}, "notes": ["BoltzTraP2 interpolated the bands from 657 k-points that symmetry leaves distinct, and misses further points near the edges by about 2 meV.", "Each mass is that of one parabolic band with as many holes and the same conductivity or Seebeck coefficient. Those are of the holes alone, and count the undoped crystal's own among them.", "The values without an axis are for grains of all orientations side by side.", "While one sign of carrier conducts, the coefficient depends on how the relaxation time changes with energy, and not on its length. The second set of values has scattering in proportion to the density of states, which in doped crystals missed measurements by more, nearly always falling short, and sometimes had the wrong sign. Among undoped semimetals it had the measured sign in CoSi, NbP, NbAs, TaAs and ScAs, but on r²SCAN's bands not in Fe₂VAl.", "Doping only moves the Fermi level in the static crystal's bands, which is crude at 10²¹ per cm³. Phonon drag and polarons are left out, and whether the crystal can be so doped or so heated isn't calculated."], "caution": "Some of these results are doubtful; see the notes after them.", "structure": {"cell": {"a": 6.08, "b": 3.568, "c": 6.877}, "sites": [["Ta", "4c", 0.0206, 0.25, 0.1769], ["Fe", "4c", 0.141, 0.25, 0.5636], ["P", "4c", 0.278, 0.25, 0.8817]], "relaxed_in": "r²SCAN", "starting_structure": "a calculated one from the Materials Project"}, "values": {"net_doping_per_cm3": [1e+18, 1e+19, 1e+20, 1e+21], "seebeck_coefficient_microvolt_per_K": {"300 K": [-5, -5, -5, -5], "600 K": [-6, -6, -5, -3], "900 K": [-3, -3, -3, 1]}, "seebeck_coefficient_with_scattering_by_density_of_states_microvolt_per_K": {"300 K": [-3, -3, -3, -6], "600 K": [-6, -6, -6, -12], "900 K": [-6, -6, -7, -12]}, "seebeck_coefficient_by_axis_microvolt_per_K": {"a": {"300 K": [0, 0, -1, -5], "600 K": [-1, -1, -2, -5], "900 K": [-4, -4, -4, -6]}, "b": {"300 K": [-13, -13, -13, -10], "600 K": [-18, -18, -18, -11], "900 K": [-16, -16, -15, -8]}, "c": {"300 K": [3, 3, 3, 1], "600 K": [8, 8, 8, 8], "900 K": [16, 16, 16, 18]}}, "conductivity_over_relaxation_time_1e18_per_ohm_m_s": {"300 K": [65, 65, 65, 63], "600 K": [65, 65, 65, 64], "900 K": [66, 66, 66, 65]}, "conductivity_over_relaxation_time_by_axis_1e18_per_ohm_m_s": {"a": {"300 K": [50, 50, 50, 49], "600 K": [49, 49, 49, 48], "900 K": [48, 48, 48, 48]}, "b": {"300 K": [84, 83, 83, 76], "600 K": [85, 85, 85, 80], "900 K": [89, 89, 88, 86]}, "c": {"300 K": [62, 62, 62, 62], "600 K": [61, 61, 61, 63], "900 K": [61, 61, 61, 63]}}, "undoped_seebeck_coefficient_microvolt_per_K": {"300 K": -5, "600 K": -6, "900 K": -3}, "undoped_seebeck_coefficient_with_scattering_by_density_of_states_microvolt_per_K": {"300 K": -3, "600 K": -6, "900 K": -6}, "undoped_seebeck_coefficient_by_axis_microvolt_per_K": {"a": {"300 K": 0, "600 K": -1, "900 K": -4}, "b": {"300 K": -13, "600 K": -18, "900 K": -16}, "c": {"300 K": 3, "600 K": 8, "900 K": 16}}, "undoped_conductivity_over_relaxation_time_1e18_per_ohm_m_s": {"300 K": 65, "600 K": 65, "900 K": 66}, "undoped_conductivity_over_relaxation_time_by_axis_1e18_per_ohm_m_s": {"a": {"300 K": 50, "600 K": 49, "900 K": 48}, "b": {"300 K": 84, "600 K": 85, "900 K": 89}, "c": {"300 K": 62, "600 K": 61, "900 K": 61}}, "undoped_carriers_of_each_sign_per_cm3": {"300 K": 1.1e+21, "600 K": 1.2e+21, "900 K": 1.5e+21}, "fermi_level_below_the_valence_band_top_eV": {"300 K": [0.27, 0.27, 0.27, 0.32], "600 K": [0.27, 0.27, 0.27, 0.32], "900 K": [0.27, 0.27, 0.27, 0.31]}, "conductivity_mass_in_electron_masses": {"300 K": [1.1, 1.1, 1.1, 1.3], "600 K": [1.2, 1.2, 1.2, 1.4], "900 K": [1.4, 1.5, 1.5, 1.6]}, "seebeck_mass_in_electron_masses": {"300 K": [1.5, 1.5, 1.5, 1.5], "600 K": [1.5, 1.5, 1.5, 1.6], "900 K": [1.6, 1.6, 1.6, 1.7]}, "highest_power_factor_over_relaxation_time_1e10_W_per_m_K2_s": {"900 K": 0.0052}, "doping_at_that_power_factor_per_cm3": {"900 K": 1e+21}, "seebeck_coefficient_at_that_power_factor_microvolt_per_K": {"900 K": 1}, "overlap_of_these_bands_eV": 0.49}, "ground_state": {"method": "r²SCAN", "program": "dft", "energy_above_hull_meV_per_atom": 0, "magnetic_order": "none"}, "notes_on_the_results": {"notes": ["The undoped crystal's own electrons and holes change the coefficient by 10 μV/K or more up to 10²¹ per cm³ at 300 K, up to 10²¹ at 600 K and up to 10²¹ at 900 K, and the second set's often at heavier doping and lower temperature too. Those values, of which some even have their sign reversed, hang on the overlap, and on giving electrons and holes the same relaxation time. r²SCAN can close a real gap. HSE06 gives these bands no gap.", "The bands have an overlap of 0.49 eV, against an overlap of 0.54 eV without spin–orbit coupling. A narrow gap or an overlap can change much with the method, and these results with it.", "Within 0.3 eV of their top, the valence bands have maxima at a point near k = (0, 0.09, 0) (2 valleys). Here k is in the reciprocal axes of the conventional cell. Valleys with a barrier of under 15 meV between them count as one.", "If the real crystal has a gap, even HSE06 may leave it too narrow or closed, since the structure was relaxed without one, which can move the bonds that set it.", "The undoped values hang on the overlap, and the coefficient above all on the assumption that electrons and holes have the same relaxation time.", "The highest power factor is sought among the dopings of 10¹⁷ to 10²¹ per cm³ that give the coefficient the carriers' own sign, and leave the Fermi level within 0.5 eV of the overlap. At 900 K it is still rising at one of those limits. At 300 and 600 K there is no such doping. At 900 K its coefficient is under 100 μV/K in size, so the carriers' own conduction of heat would leave a poor thermoelectric."]}, "run_times": {"this_property": ["r²SCAN+SOC single point with band energies, 4 runs (12 atoms, 360 k-points): from 29 s (bands at 60 k-points) to 64 s (bands at 256 k-points) on 16 vCPUs (AMD EPYC), summing to 3.4 min.", "BoltzTraP2, band interpolation and Boltzmann transport (12 atoms, 17 bands, 657 irreducible k-points): 27 s on 4 vCPUs (Intel Xeon).", "BoltzTraP2, band interpolation and search for valleys (12 atoms, 17 bands, 657 irreducible k-points): 18 s on 4 vCPUs (Intel Xeon).", "Together these used 57 vCPU-minutes."]}}